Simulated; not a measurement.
{"material": "perovskite SrZrO₃ with 1 Al for Zr and 1 Ta for Zr in 8 formula units, in the lowest arrangement found, stress-free", "wanted": "its permittivity, soft modes and gap, as a capacitor's dielectric", "series": ["perovskite SrMO₃ with 1 Al for M and 1 Ta for M in 8 formula units, in the lowest arrangement found, stress-free: M changes", "perovskite AZrO₃ with 1 Al for Zr and 1 Ta for Zr in 8 formula units, in the lowest arrangement found, stress-free: A changes", "perovskite SrZrO₃ with 1 Al for Zr and 1 M for Zr in 8 formula units, in the lowest arrangement found, stress-free: M changes", "perovskite SrZrO₃ with 1 Al for Zr in 8 formula units, made neutral, in the lowest arrangement found, stress-free: what makes it neutral changes", "perovskite SrZrO₃ with 1 M for Zr and 1 Ta for Zr in 8 formula units, in the lowest arrangement found, stress-free: M changes"], "method": "Plane-wave PAW DFT in VASP 6.6.1 (a patched build, r10), at 0 K and without spin, in a neutral periodic cell, Sr₈Zr₆AlTaO₂₄. It has a cutoff of 600 eV, mostly the GW potentials, a correction for Pulay stress, and 8 k-points, moved a quarter of a step off Γ. The learned potential PET-MAD relaxed all 3 distinct arrangements of the added and missing atoms. It then searched for distortions from 40 shaken starts, and PBEsol relaxed its lowest 3 minima and went on from the lowest. As the cell repeats, its added Ta and Al atoms form endless rows of sites under 4 Å apart. Each functional relaxed the atoms and the lattice itself, and went on downhill wherever a vibration at Γ was unstable, alone or with a strain, whose stiffness was taken from the learned potential. So only distortions with this cell's period were tried. Force constants are by central differences: along all 117 directions in PBEsol, and along the soft and polar ones (19 in r²SCAN+rVV10 and 19 in the LDA) in the others, with PBEsol's between the rest. Optical permittivities and Born charges are by perturbation theory, which VASP doesn't have for meta-GGAs. So each permittivity that is labelled r²SCAN+rVV10 has that functional's structure and forces, but PBEsol's optical part and Born charges on that structure. For fields of 1 MV/cm, the atoms are relaxed at fixed strain under the field's forces on their zero-field Born charges, with the symmetry that the field leaves. Gaps are on a finer mesh through Γ. A hybrid's is for the r²SCAN+rVV10 structure, as PBEsol's gap there plus the hybrid's change from it on a coarse mesh. The dielectric-dependent hybrid is PBE0 with its share of exact exchange set to 1 over PBEsol's mean optical permittivity there.", "definitions": "Permittivities are relative and at fixed strain, for one domain with classical ions at 0 K, and have no part from moving walls, hopping defects or carriers. a, b and c are the conventional axes of the ideal perovskite structure, as this cell deforms them. Where it shears them, values along a, b and c are along the three perpendicular directions that lie nearest to them. A mean is a third of the trace. A numerical range is for every force constant being 0.1 eV/Å² stiffer or softer, and a permittivity is given as over a value where a direction that carries a dipole is too flat to resolve. The permittivity between two fields is the change in electric displacement over the change in field, each applied to the relaxed cell. An axis's soft mode is the lowest transverse vibration that gives at least a tenth of the ions' permittivity along it, or else the one that gives most. Where several give about a tenth, a slight change in the forces can change which that is. A negative frequency is an imaginary one. A polar distortion is one that allows a polarisation which the ions on their ideal sites wouldn't, and may be only a dopant's off-centring. Shifts are from the nearest ideal sites, less the anions' mean shift. Their polarisation has no part from the electrons, and includes that of the atoms that move around a dopant or vacancy, which isn't ferroelectricity. Space groups hold within 0.012 Å, and coordinations are Hoppe's effective ones. A cell's framework is the bonds of the cations on Zr's sites, up to 1.3 times each one's mean length. The cell counts as its phase while it keeps most of the ideal framework's bonds, gains few others, and keeps roughly its shape, so it may be tilted, distorted, or rebuilt around a dopant.", "known_errors": ["Against measurements, where the first method is judged by marks that were set beforehand. In these checks alone, a cell with any polar distortion counts as having a 1/ε of 0, since none of the measured crystals is ferroelectric.", "1/ε of zirconates, hafnates, scandates and like perovskites at room temperature, in r²SCAN+rVV10, PBEsol and the LDA: 22 values are off by a mean 10%, 13% and 11%, or with signs −2.5%, −8% and −2.3% (mark 20%). That passes.", "1/ε between undoped oxides or their axes, in r²SCAN+rVV10, PBEsol and the LDA: 20 changes are off by 23%, 24% and 26% of their mean size (mark 50%); the sign is right in 20, 20 and 20 of 20 (mark 80%). That passes. Scored again afterwards, with each polar cell's own permittivity: 20 changes are off by 24%, 26% and 26% of their mean size; the sign is right in 20, 19 and 20 of 20.", "1/ε with doping or alloying, in rutile, perovskites and MgO, where Al in rutile has only a sign, in r²SCAN+rVV10, PBEsol and the LDA: 7 changes are off by 132%, 122% and 136% of their mean size (mark 50%); the sign is right in 8, 5 and 7 of 10 (mark 80%). That misses. Scored again afterwards, with each polar cell's own permittivity: 7 changes are off by 62%, 72% and 63% of their mean size; the sign is right in 8, 6 and 7 of 10.", "The permittivity in a field has no check against measurements for such oxides.", "Undoped oxides' soft modes at room temperature, in r²SCAN+rVV10, PBEsol and the LDA: 11 values are off by a mean 17%, 27% and 15%, or with signs −14%, −27% and −9% (mark 15%). That misses.", "Undoped oxides' lattice constants at room temperature, in r²SCAN+rVV10, PBEsol and the LDA: 12 values are off by a mean 0.2%, 0.3% and 1.2%, or with signs −0.2%, −0.3% and −1.2% (mark 0.5%). That passes.", "Undoped oxides' optical permittivity, which for the first method is PBEsol's on its structure, in r²SCAN+rVV10, PBEsol and the LDA: 7 values are off by a mean 15%, 16% and 15%, or with signs 15%, 16% and 15% (mark 10%). That misses.", "Undoped oxides' gaps, mostly optical ones, in HSE06, the dielectric-dependent hybrid, r²SCAN+rVV10, PBEsol and the LDA: 18 values are off by a mean 8%, 6%, 29%, 42% and 40%, or with signs −2.6%, 3.0%, −29%, −42% and −40% (mark 10%); 11 changes are off by 38%, 20%, 38%, 48% and 43% of their mean size (mark 50%); the sign is right in 10, 11, 10, 9 and 10 of 11 (mark 80%). That passes.", "A ferroelectric cell's permittivity is that of one frozen domain. So a dopant or strain that makes it more polar can lower it here, and yet raise it at room temperature, by bringing the Curie point nearer. No such permittivity has a check against measurements.", "A finer k-mesh moved a soft mode's force constant by up to 0.1 eV/Å² in rutile, anatase and SrTiO₃, which is about 3% of a permittivity of 100, and 30% of one of 1,000. Equivalent axes can differ by as much. Four cases were repeated whole on finer meshes, which moved their gaps by under 1%.", "In the first 63 repeats in Quantum ESPRESSO, with other potentials, PBEsol's 1/ε differed by a median 3%. Soft crystals differed more: KTaO₃'s permittivity was about 330 here and 2,500 there, and BaO's 109 and 75.", "A doped cell is one arrangement, and not an average over them. So the arrangement, and the cell's shape, can decide the sign of a change, and of a trend with the share.", "The learned potential slightly favours polar forms. Of the first 135 cells that were searched again from another seed, two ended lower, by 1 and 4 meV per formula unit. "], "static_permittivity_along_a_b_c": {"r²SCAN+rVV10": [39.0, 47.9, 42.5], "PBEsol": [45.7, 53.6, 51.1], "LDA": [42.6, 48.6, 47.8]}, "mean_static_permittivity": {"r²SCAN+rVV10": 43.1, "PBEsol": 50.1, "LDA": 46.3}, "principal_static_permittivities": {"r²SCAN+rVV10": [31.1, 34.5, 63.7], "PBEsol": [33.8, 36.5, 80.1], "LDA": [31.1, 33.1, 74.7]}, "optical_permittivity_along_a_b_c": {"PBEsol on the r²SCAN+rVV10 structure": [4.63, 4.65, 4.63], "PBEsol": [4.63, 4.65, 4.63], "LDA": [4.63, 4.65, 4.63]}, "along b (the most polarisable axis in PBEsol)": {"static_permittivity's_numerical_range": {"r²SCAN+rVV10": [44.9, 51.7], "PBEsol": [49.3, 59.7], "LDA": [44.7, 54.2]}, "permittivity_between_fields_of_±1_MV_per_cm": {"r²SCAN+rVV10": 47.5, "PBEsol": 54.0, "LDA": 48.5}, "polarisation_gained_in_each_field_uC_per_cm2": {"r²SCAN+rVV10": [4.12, 4.12], "PBEsol": [4.7, 4.7], "LDA": [4.2, 4.2]}, "energy_stored_in_each_field_J_per_cm3": {"r²SCAN+rVV10": [2.03, 2.03], "PBEsol": [2.36, 2.36], "LDA": [2.09, 2.09]}}, "soft_mode_along_a_b_c_per_cm": {"r²SCAN+rVV10": [66, 66, 66], "PBEsol": [58, 58, 58], "LDA": [58, 58, 58]}, "its_share_of_the_ions'_permittivity": {"r²SCAN+rVV10": [0.15, 0.24, 0.32], "PBEsol": [0.21, 0.29, 0.39], "LDA": [0.22, 0.25, 0.45]}, "the_cell's_lowest_and_highest_optical_vibration_per_cm": {"PBEsol": [31, 820]}, "gap_eV": {"r²SCAN+rVV10": 3.71, "PBEsol": 3.24, "LDA": 3.27, "HSE06": 4.76, "dielectric-dependent hybrid": 5.21}, "dielectric-dependent_hybrid's_share_of_exact_exchange": 0.216, "space_group": {"r²SCAN+rVV10": "P-1", "PBEsol": "P-1", "LDA": "P-1"}, "a_b_c_A": {"r²SCAN+rVV10": [4.046, 4.055, 4.047], "PBEsol": [4.038, 4.048, 4.039], "LDA": [4.004, 4.011, 4.005]}, "angles_deg": {"r²SCAN+rVV10": [90.1, 89.9, 89.9], "PBEsol": [90.0, 90.0, 89.9], "LDA": [90.1, 89.9, 89.9]}, "volume_per_formula_unit_A3": {"r²SCAN+rVV10": 66.39, "PBEsol": 66.02, "LDA": 64.33}, "mean_polar_shift_of_Zr_along_a_b_c_A": {"r²SCAN+rVV10": [0.0, 0.0, 0.0], "PBEsol": [0.0, 0.0, 0.0], "LDA": [0.0, 0.0, 0.0]}, "mean_angle_at_the_anions_that_join_octahedra_deg": {"r²SCAN+rVV10": 160.9, "PBEsol": 160.3, "LDA": 159.6}, "what_explains_them_in_r²SCAN+rVV10": {"by_element": {"Sr": {"mean_bond_A": 2.706, "shortest_bond_A": 2.484, "coordination": 8.8, "largest_shift_A": 0.18, "mean_PBEsol_born_charge_along_a_b_c_e": [2.54, 2.52, 2.54]}, "Zr": {"mean_bond_A": 2.086, "shortest_bond_A": 2.06, "coordination": 6.0, "largest_shift_A": 0.0, "mean_PBEsol_born_charge_along_a_b_c_e": [5.83, 5.98, 5.84]}, "Ta": {"mean_bond_A": 1.991, "shortest_bond_A": 1.987, "coordination": 6.0, "largest_shift_A": 0.0, "mean_PBEsol_born_charge_along_a_b_c_e": [7.19, 6.15, 7.11]}, "Al": {"mean_bond_A": 1.963, "shortest_bond_A": 1.931, "coordination": 5.8, "largest_shift_A": 0.0, "mean_PBEsol_born_charge_along_a_b_c_e": [3.67, 3.93, 3.67]}, "O": {"largest_shift_A": 0.54, "mean_PBEsol_born_charge_along_a_b_c_e": [-2.76, -2.75, -2.76]}}, "framework's_bonds": {"ideal": 48, "lost": 0, "new": 0}, "valence_edge": {"over_the_mean_potential_at_the_oxygen_cores_eV": 121.9, "elements'_shares": {"O": 0.96}}, "conduction_edge": {"over_the_mean_potential_at_the_oxygen_cores_eV": 125.62, "elements'_shares": {"Zr": 0.45, "Ta": 0.42, "O": 0.08, "Sr": 0.05}}}, "changes": {"from": "perovskite SrZrO₃, stress-free", "1000 over the mean static permittivity": {"r²SCAN+rVV10": -5.9, "PBEsol": -6.8, "LDA": -8.9, "methods_agree_on_the_sign": "yes"}, "the permittivity between fields of ±1 MV/cm along the most polarisable axis": {"r²SCAN+rVV10": 11.6, "PBEsol": 14.6, "LDA": 13.4, "methods_agree_on_the_sign": "yes"}, "the gap, in eV": {"r²SCAN+rVV10": -0.59, "PBEsol": -0.52, "LDA": -0.53, "HSE06": -0.59, "dielectric-dependent hybrid": -0.56, "methods_agree_on_the_sign": "yes"}}, "r²SCAN+rVV10_structure": {"cell_A": [[8.091, 0.007, 0.005], [0.007, 8.111, -0.006], [0.005, -0.006, 8.093]], "fractional_positions": {"Sr": "0.9991 0.9989 0.0011; 0.0128 0.9892 0.5148; 0.0074 0.5166 0.9894; 0.0130 0.5134 0.5077; 0.4870 0.9866 0.9923; 0.4926 0.9834 0.5106; 0.4872 0.5108 0.9852; 0.5009 0.5011 0.4989", "Zr": "0.2500 0.2500 0.2500; 0.2500 0.7500 0.2500; 0.7500 0.2500 0.2500; 0.7500 0.2500 0.7500; 0.7500 0.7500 0.2500; 0.7500 0.7500 0.7500", "Ta": "0.2500 0.2500 0.7500", "Al": "0.2500 0.7500 0.7500", "O": "0.2936 0.2529 0.9918; 0.0018 0.2938 0.2040; 0.2003 0.0008 0.2429; 0.2064 0.2471 0.5082; 0.0079 0.2421 0.7910; 0.2564 0.0039 0.7531; 0.2457 0.7447 0.9886; 0.0006 0.6969 0.2531; 0.2997 0.4992 0.2571; 0.2543 0.7553 0.5114; 0.0115 0.7537 0.7438; 0.2436 0.4961 0.7469; 0.7141 0.1971 0.9981; 0.4982 0.2062 0.2960; 0.8019 0.9997 0.2922; 0.7859 0.3029 0.5019; 0.4921 0.2579 0.7090; 0.7470 0.0007 0.6972; 0.7583 0.7997 0.9995; 0.4994 0.8031 0.2469; 0.6981 0.5003 0.2078; 0.7417 0.7003 0.5005; 0.4885 0.7463 0.7562; 0.7530 0.4993 0.8028"}}, "run_times": ["a search with the learned potential PET-MAD (40 atoms): 251 s on 16 vCPUs (AMD EPYC).", "PBEsol relaxation in VASP, 4 runs (40 atoms): 314 to 662 s each on 32 vCPUs (AMD EPYC).", "PBEsol forces on displaced atoms in VASP, 8 runs (40 atoms): 1,117 to 1,790 s each on 32 vCPUs (AMD EPYC).", "r²SCAN+rVV10 relaxation in VASP (40 atoms): 1,601 s on 32 vCPUs (Intel Xeon).", "PBEsol permittivity and Born charges by perturbation theory in VASP, 2 runs (40 atoms): 1,314 to 1,811 s each on 32 vCPUs (AMD EPYC).", "r²SCAN+rVV10 forces on displaced atoms in VASP, 5 runs (40 atoms): 785 to 1,359 s each on 32 vCPUs (AMD EPYC, Intel Xeon).", "r²SCAN+rVV10 relaxation under constant forces in VASP, 2 runs (40 atoms): 553 to 1,452 s each on 32 vCPUs (AMD EPYC, Intel Xeon).", "r²SCAN+rVV10 levels on a fine mesh in VASP (40 atoms): 762 s on 32 vCPUs (AMD EPYC).", "PBEsol relaxation under constant forces in VASP (40 atoms): 257 s on 32 vCPUs (Intel Xeon).", "PBEsol levels on a fine mesh in VASP, 2 runs (40 atoms): 451 to 679 s each on 32 vCPUs (AMD EPYC, Intel Xeon).", "LDA relaxation in VASP (40 atoms): 610 s on 32 vCPUs (AMD EPYC).", "LDA forces on displaced atoms in VASP, 2 runs (40 atoms): 728 to 822 s each on 32 vCPUs (AMD EPYC, Intel Xeon).", "LDA permittivity and Born charges by perturbation theory in VASP (40 atoms): 1,190 s on 32 vCPUs (AMD EPYC).", "LDA relaxation under constant forces in VASP (40 atoms): 399 s on 32 vCPUs (AMD EPYC).", "LDA levels on a fine mesh in VASP (40 atoms): 542 s on 32 vCPUs (AMD EPYC).", "HSE06 single point in VASP (40 atoms): 2,090 s on 32 vCPUs (AMD EPYC).", "dielectric-dependent hybrid single point in VASP (40 atoms): 1,273 s on 32 vCPUs (Intel Xeon)."]}